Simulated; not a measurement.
{"film": "amorphous In–Ga–Zn oxide (In:Ga:Zn = 2:1:1)", "defect": "one N in place of an O", "series": "N atoms in place of O in amorphous In–Ga–Zn oxide (In:Ga:Zn = 2:1:1), from site to site", "method": "Plane-wave PAW DFT in our DFT code, at the one k-point (¼, ¼, ¼) and at the film's own fixed lattice. r²SCAN found the structures, with the middle of a smooth cutoff at 330 eV in the searches and then at 540 eV. HSE06, DD-PBE0 and HISS are single points at those structures, at 510 eV. DD-PBE0 has 1/ε∞ = 0.267 of exact exchange, by the film's calculated ε∞, and HISS is a double range-separated hybrid. An even number of electrons was relaxed without spin, and then tested for a lower magnetic state in r²SCAN, but not in the hybrids. \"HSE06, relaxed\" is no single point, but has each structure converged again in HSE06. At each charge DFT relaxed starting structures about the site. Where a first round of those gave a form of the wanted sort, with an even number of electrons, a learned potential proposed more. The lowest form of that sort was taken, which needn't be the lowest in the cell. Where hops were searched, it then settled, step by step, into any lower minimum that it reaches with its charge kept, either over less than 0.2 eV or, if that minimum is no hop away, by a way no higher than its lowest hop. The film wasn't annealed about it. At −1 it's the ion N³⁻ at the chosen O's site, or within 2.5 Å of it. At 0 that N has one hole, and at +1 it's bonded to a neighbouring O, wherever the two then lie. A lone N with two holes, or one that is bonded to several O, wasn't searched. A single hole counts as trapped if two atoms have at least 0.45 of its spin in r²SCAN, by Hirshfeld's moments. r²SCAN tends to spread a hole, and to distort the film too little about it. It may find none where a hybrid would, and the hybrids' single points may bind one too weakly. That, or a missed form, would make the correlation energy U too low. A formation energy has the Fermi level at the same method's conduction edge, counts N from ½N₂ and O from ½O₂ at rest, and has Kumagai and Oba's correction for a charge's images. A level (q/q′) is the Fermi level at which those charges' lowest forms tie. Unless they say otherwise, levels are counted from the same method's conduction edge in the perfect cell, with its atoms at rest, so a positive one is in the band. The valence edge is that cell's highest filled level, and a level under it means that the holes would rather be in the band. Two charges' forms may lie at different places, and what is calculated from both then includes the energy of that move. The edges are from a 2×2×2 mesh through Γ. Electrons that spread over more than a quarter of the atoms are the band's, and give no value. Atoms' charges and spins, lengths and harmonic wavenumbers are r²SCAN's, the last with all but the defect's own atoms held. A free energy adds the ideal gases, those atoms' modes and an O₂'s spin states, less the chosen O's three modes for each O of the film that those atoms include or replace, and no other change in the film's vibrations or edges. To see whether the glass itself had relaxed, each of r²SCAN's forms was undone and relaxed, which can miss a gain. A form one hop away wasn't, and may include one. It's the end of a hop that was recorded, and others may end lower. In, Ga and Zn count as bonded to O, F or N within 2.65, 2.35 and 2.5 Å, and to Cl within 0.35 more. Two anions are bonded within 2.1 Å, or 2.3 with Cl. A metal's count of O leaves out an added O₂. Its bond to O is broken or made if it passes that length by 0.15 Å on both sides. Coordinates are in Å from the middle of the defect's anions, or from the O that has most of a lone hole, as are a form's distances to the chosen site and to other forms. The film's change leaves out any atom that is added or taken out, with its bonds.", "film's_making": "The film is modelled by 8 cubic, periodic and stoichiometric cells of 171 atoms, with no surface and no hydrogen of their own. A learned potential cooled each from a melt, at 10 K/ps from 1,900 to 700 K, at no pressure. r²SCAN relaxed the cells to zero pressure, though a cube keeps a shear stress of about 1 GPa, and aged them: it put a vacancy (neutral, and +2) or a proton at each O, or a hydride beside each metal atom, relaxed, undid that and relaxed again, and kept any form that was over 0.04 eV lower with no O–O or metal–metal bond. A wider search can still find lower ones. A sputtered or ALD film isn't made so, and its structure may differ.", "known_errors": "At 30 sites of ten such defects in three compositions, r²SCAN's search was repeated with up to twice the starts and other random shakes. Of their 55 forms, 51 kept their energy within 0.05 eV. The other four differed by 0.3 to 0.5 eV (20 to 35% of r²SCAN's mean gap), two each way, so a search can miss a lower form. In cells four times as large, relaxed again in r²SCAN at the lower cutoff and with no new search, 55 formation energies moved by 0.13 eV, and 39 levels by 0.12 (root mean squares; both about 9% of that gap). Those of charged added O, of two holes and of two trapped electrons moved by up to 0.5. At the same structures, 16 r²SCAN levels differed in VASP by 0.04 eV, and 47 formation energies by 0.08 (root mean squares; 3 and 6% of that gap). From each method's conduction edge, 27 two-electron levels of added O, and of N, F or Cl in an O's place, lay on average 0.60 eV higher in r²SCAN than in the RPA with G₀W₀'s edge, and 0.42 higher in HSE06 (20 and 14% of G₀W₀'s gap). DD-PBE0's and HISS's differed from the RPA's by 2 and 4% of it (root mean squares).", "lab_check": "No energy or level of this defect in an amorphous film was compared with a measurement, so those and their trends with composition are unchecked. In crystals, the enthalpies of making Zn₃N₂, GaN and InN from their metals' oxides and N₂, with O₂ given off, were compared with measured ones, at 298 K and with r²SCAN's harmonic modes. HSE06's were 8% too low (0.39 eV for each N; a root mean square), which misses our bar of 0.2 eV, DD-PBE0's 8%, r²SCAN's 6% and HISS's 3%. HSE06's changes between metals were off by 22% of the measured changes, within our bar of 50%. In crystalline ZnO, the (0/−1) level's depth under the conduction edge was compared with a measured optical threshold. HSE06's was 45% too shallow (0.95 eV), which misses our bar of 0.3 eV, r²SCAN's 72%, DD-PBE0's 30% and HISS's 27%, though a threshold can overstate a level's depth. There HSE06 puts most of the neutral form's hole on N, as is observed. The level's change between oxides is unchecked. HSE06's gap of amorphous InGaZnO₄ is 21% under measured ones, and DD-PBE0's and HISS's are 8 to 9% over.", "cell": {"atoms": "In36 Ga18 Zn18 O99", "side_Å": 12.94, "film's_density_g/cm³": 6.1}, "site": "cell 8, site 147 (InGa2Zn), an O that was chosen at random, apart from its cell's others", "that_O_in_the_perfect_film": {"its_metals_(and_how_many_O_each_has)": "Ga at 1.86 Å (5 O), Ga at 1.88 Å (5 O), Zn at 2.10 Å (4 O), In at 2.14 Å (6 O)", "Bader_charge_e": -1.32, "electron's_potential_energy_over_the_mean_at_O_eV": -0.79, "atoms_within_3.5_Å_of_it_xyz": "O 0.00 0.00 0.00; Ga 1.17 0.59 1.32; Ga -0.09 -1.84 -0.35; Zn -1.80 -0.06 1.07; In 0.41 1.59 -1.37; O -0.86 1.01 2.35; O 1.30 2.34 0.52; O -1.51 -2.00 1.19; O 2.77 -0.02 0.50; O -1.69 -1.76 -1.40; O -0.80 0.70 -2.81; O 0.84 -2.08 -2.08; O 1.40 -2.70 0.44; O -3.18 0.46 -0.22; O 1.64 -0.30 2.84; O -1.48 2.98 -0.31; O 2.33 1.04 -2.28"}, "cell's_gap_eV": {"r²SCAN": 1.18, "HSE06": 2.25, "DD-PBE0": 3.1, "HISS": 3.16, "HSE06, relaxed": 2.33}, "calculated_static_permittivity_in_the_correction": 13.8, "charges": [{"charge": "+1", "starting_structures": "33, of which 3 shared their charge with a band, or had no bond to hold it", "it_is": "N bonded to an O", "bonds": ["O–N at 1.500 Å"], "its_anions": [{"atom": "O", "its_metals_(and_how_many_O_each_has)": "In at 2.15 Å (6 O), In at 2.18 Å (6 O)", "Bader_charge_e": -0.9}, {"atom": "N", "its_metals_(and_how_many_O_each_has)": "Ga at 1.91 Å (3 O), Ga at 1.91 Å (4 O), In at 2.16 Å (4 O)", "Bader_charge_e": -0.92}], "from_the_chosen_site_Å": 1.64, "film's_change": {"furthest_move": "Zn by 0.63 Å", "move_over_0.5_Å": "1 Zn and 1 O", "bonds_broken": "1 Zn–O", "bonds_made": "1 Zn–O"}, "atoms_within_3.5_Å_xyz": "O 0.74 -0.08 0.05; N -0.74 0.08 -0.05; Ga -0.82 1.00 1.62; Ga -1.58 -1.61 -0.38; In -1.02 1.74 -1.40; In 1.53 -1.50 1.46; O -0.21 -2.64 0.37; O -0.37 2.59 0.62; O 0.16 -0.12 2.69; In 2.40 0.34 -1.30; O 0.82 1.26 -2.44; O -0.72 -1.93 -2.17; O 1.90 -1.39 -2.39", "its_own_atoms'_wavenumbers_cm⁻¹": [829, 747, 602, 496, 331, 222], "formation_energy_eV": {"r²SCAN": 5.43, "HSE06": 5.51, "DD-PBE0": 5.9, "HISS": 6.12, "HSE06, relaxed": 5.49}, "of_which_the_images'_correction_in_r²SCAN_eV": 0.1, "to_add_for_a_free_energy_eV": {"against": "1 bar of N₂ and 0.2 bar of O₂", "100 °C": -0.08}}, {"charge": "0", "starting_structures": "7, of which 1 shared their charge with a band, or had no bond to hold it", "its_anions": [{"atom": "N", "its_metals_(and_how_many_O_each_has)": "Ga at 1.86 Å (3 O), Ga at 1.90 Å (4 O), Zn at 2.04 Å (3 O), In at 2.14 Å (5 O)", "Bader_charge_e": -1.36, "spin": 0.43}], "atoms_with_at_least_0.1_of_the_hole's_spin": [{"atom": "N", "its_metals_(and_how_many_O_each_has)": "Ga at 1.86 Å (3 O), Ga at 1.90 Å (4 O), Zn at 2.04 Å (3 O), In at 2.14 Å (5 O)", "Bader_charge_e": -1.36, "spin": 0.43, "is_the_defect's_own_atom": true}, {"atom": "O", "its_metals_(and_how_many_O_each_has)": "Ga at 1.87 Å (4 O), Zn at 1.87 Å (3 O), Zn at 2.02 Å (4 O)", "Bader_charge_e": -1.23, "spin": 0.15, "from_the_first_Å": 2.81, "is_the_defect's_own_atom": false}], "from_the_chosen_site_Å": 0.08, "film's_change": {"furthest_move": "O by 0.31 Å"}, "atoms_within_3.5_Å_xyz": "N 0.00 0.00 0.00; Ga 1.35 0.54 1.16; Ga -0.09 -1.85 -0.41; Zn -1.79 -0.10 0.97; In 0.33 1.58 -1.41; O 1.36 2.34 0.47; O -1.54 -2.04 1.12; O -1.16 0.98 2.36; O -1.70 -1.82 -1.47; O 2.93 -0.09 0.44; O -0.81 0.66 -2.91; O 1.43 -2.74 0.36; O 0.84 -2.10 -2.15; O 1.58 -0.22 2.80; O -3.18 0.43 -0.31; O -1.48 2.96 -0.38; O 2.30 1.02 -2.33", "formation_energy_eV": {"r²SCAN": 4.84, "HSE06": 5.08, "DD-PBE0": 5.12, "HISS": 5.27, "HSE06, relaxed": 5.0}}, {"charge": "−1", "starting_structures": "22", "it_is": "a nitride ion", "its_anions": [{"atom": "N", "its_metals_(and_how_many_O_each_has)": "Ga at 1.83 Å (3 O), Ga at 1.86 Å (4 O), Zn at 1.99 Å (3 O), In at 2.08 Å (4 O)", "Bader_charge_e": -1.6}], "from_the_chosen_site_Å": 0.06, "film's_change": {"furthest_move": "O by 0.43 Å"}, "atoms_within_3.5_Å_xyz": "N 0.00 0.00 0.00; Ga 1.33 0.48 1.15; Ga -0.05 -1.81 -0.41; Zn -1.73 -0.08 0.99; In 0.38 1.47 -1.41; O 1.37 2.33 0.51; O -1.54 -2.08 1.16; O -1.69 -1.83 -1.45; O -1.26 0.95 2.49; O 2.97 -0.08 0.48; O -0.82 0.62 -2.91; O 1.43 -2.76 0.37; O 0.86 -2.15 -2.16; O 1.65 -0.29 2.78; O -3.21 0.41 -0.28; O -1.54 2.96 -0.30; O 2.36 0.99 -2.35", "its_own_atoms'_wavenumbers_cm⁻¹": [805, 647, 537], "highest_filled_Kohn–Sham_level,_where_it's_over_the_valence_edge_and_lies_at_the_defect,_from_the_conduction_edge_eV": {"HSE06": -1.82, "DD-PBE0": -2.67, "HISS": -2.67, "HSE06, relaxed": -1.91}, "formation_energy_eV": {"r²SCAN": 3.9, "HSE06": 3.6, "DD-PBE0": 3.24, "HISS": 3.24, "HSE06, relaxed": 3.56}, "of_which_the_images'_correction_in_r²SCAN_eV": 0.13, "to_add_for_a_free_energy_eV": {"against": "1 bar of N₂ and 0.2 bar of O₂", "100 °C": -0.05}}], "between_the_charges'_forms_in_r²SCAN_Å": {"+1 and 0": 1.6, "+1 and −1": 1.6, "0 and −1": 0.0}, "levels_from_the_conduction_edge_eV": {"(+1/−1)": {"r²SCAN": -0.77, "HSE06": -0.95, "DD-PBE0": -1.33, "HISS": -1.44, "HSE06, relaxed": -0.96}, "(+1/0)": {"r²SCAN": -0.59, "HSE06": -0.42, "DD-PBE0": -0.78, "HISS": -0.84, "HSE06, relaxed": -0.49}, "(0/−1)": {"r²SCAN": -0.94, "HSE06": -1.48, "DD-PBE0": -1.88, "HISS": -2.03, "HSE06, relaxed": -1.44}}, "those_levels_over_the_valence_edge_eV": {"(+1/−1)": {"r²SCAN": 0.41, "HSE06": 1.3, "DD-PBE0": 1.77, "HISS": 1.72, "HSE06, relaxed": 1.37}, "(+1/0)": {"r²SCAN": 0.58, "HSE06": 1.83, "DD-PBE0": 2.33, "HISS": 2.32, "HSE06, relaxed": 1.84}, "(0/−1)": {"r²SCAN": 0.24, "HSE06": 0.76, "DD-PBE0": 1.22, "HISS": 1.13, "HSE06, relaxed": 0.89}}, "correlation_energy_U,_the_second_electron's_level_less_the_first's_eV": {"r²SCAN": -0.34, "HSE06": -1.06, "DD-PBE0": -1.1, "HISS": -1.19, "HSE06, relaxed": -0.95}, "stablest_of_these_charges_at_the_conduction_edge,_before_any_hop": {"r²SCAN": "−1", "HSE06": "−1", "DD-PBE0": "−1", "HISS": "−1", "HSE06, relaxed": "−1"}, "those_methods_agree_on_it": true, "formation_energy_of_this_site's_bare_vacancy,_before_any_settling_elsewhere,_by_charge_eV": {"+2": {"r²SCAN": 4.04, "HSE06": 4.29, "DD-PBE0": 5.07, "HISS": 5.5, "HSE06, relaxed": 4.33}, "0": {"r²SCAN": 4.29, "HSE06": 4.1, "DD-PBE0": 4.15, "HISS": 4.56, "HSE06, relaxed": 4.09}}, "energy_of_filling_it_from_½N₂,_with_electrons_at_the_conduction_edge_eV": {"from charge 0 to −1": {"r²SCAN": -0.39, "HSE06": -0.5, "DD-PBE0": -0.91, "HISS": -1.32, "HSE06, relaxed": -0.52}, "from charge +2 to −1": {"r²SCAN": -0.13, "HSE06": -0.69, "DD-PBE0": -1.84, "HISS": -2.26, "HSE06, relaxed": -0.77}}, "note_on_the_runs": "A run of rough relaxations has up to four, with the time of all and the steps of the longest.", "run_times": ["rough r²SCAN relaxations of a search, in our DFT code, 25 runs (171 atoms): 170 to 1,404 s each on 4 vCPUs (AMD EPYC, Intel Xeon).", "relaxations with a learned potential, and not DFT, 2 runs (171 atoms): 6 s each on one shared H100.", "r²SCAN relaxation and single point, in our DFT code, 4 runs (171 atoms): 231 to 619 s each on 8 vCPUs (AMD EPYC, Intel Xeon).", "single points in HSE06, DD-PBE0, HISS, with the search for lower states, in our DFT code, 3 runs (171 atoms): 43 to 109 s each on one H100.", "HSE06 relaxation and single point, in our DFT code, 3 runs (171 atoms): 24 to 51 s each on one H100.", "r²SCAN force constants by finite differences, in our DFT code, 3 runs (171 atoms): 293 to 559 s each on 8 vCPUs (AMD EPYC, Intel Xeon).", "the molecule N₂ in each method, with its modes, in our DFT code (2 atoms): 489 s on 8 vCPUs (Intel Xeon).", "the molecule O₂ in each method, in our DFT code (2 atoms): 291 s on 8 vCPUs (AMD EPYC).", "rough r²SCAN relaxations of a search, in our DFT code (171 atoms): 51 s on 8 vCPUs (AMD EPYC).", "single points in HSE06, DD-PBE0, HISS, with the search for lower states, in our DFT code (171 atoms): 50 s on one H200.", "HSE06 relaxation and single point, in our DFT code (171 atoms): 29 s on one H200.", "single points in r²SCAN, HSE06, DD-PBE0, HISS, with the search for lower states, in our DFT code (171 atoms): 142 s on one H100.", "single points in HSE06, with the search for lower states, in our DFT code (171 atoms): 44 s on one H200."]}